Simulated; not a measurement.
{"series": "A free film of polar orthorhombic (Pca2₁) Hf0.5Zr0.5O2 with (010) faces, at its crystal's own lattice, bare", "what_changes": "the thickness", "about": "These values are gathered from the members' own records, and the series may have further members that aren't given here. A pair of members is compared in the methods that have both. The methods disagree on it if two put it in opposite orders, each by more than any stated margin, and it's otherwise too close to tell if one is within that margin. Signs are counted likewise. A percentage is null where the mean size is within the margin. Agreement between methods doesn't show that they're right.", "quantities": [{"quantity": "the mean surface energy of its two faces, in J/m²", "methods_and_checks": ["Single points, in VASP unless another code is named, on r²SCAN+rVV10 structures that the learned potential PET-MAD searched, at 0 K with static nuclei. One-shot HSE06 is HSE06's energy and levels on r²SCAN+rVV10's orbitals, without self-consistency. r²SCAN+rVV10's bare surface energies, as means over Wulff shapes, against 17 measured on oxides, nearly all by calorimetry on powders: 28% off on average (our mark is 25%), and 7 are too large in size; the changes between them are 79% off (mark 50%), and 37 of 49 go the right way. This missed our marks. The measurements disagree too: monoclinic ZrO2 has 3.45 J/m² by its heat of solution (Radha et al., 2009), and 1.93 by that of adsorbing water (Drazin and Castro, 2015). r²SCAN+rVV10's shifts of the outer atoms, against 18 from diffraction on TiO2, Al2O3, MgO and ZnO: 64% off on average (our mark is 40%), and 12 are too large in size; 16 of 18 have the right sign. This missed our marks. A search with twice the effort, from another seed, found a lower form, by over 0.02 J/m², in 0 of 40 bare films that keep their phase. The largest gain was 0.00 J/m², or 0% of their mean surface energy. The records give the forms so found, but a film with no such start may have missed as much."], "members": [{"member": "2 layers", "note": "A film that we count as having left this phase is 0.45 J/m² lower in r²SCAN+rVV10. Any faces with which it leaves its phase are passed over, so its faces needn't be those that it has at other thicknesses. It's so thin that its middle lacks one of the crystal's sorts of anion, so our marks don't show whether it keeps the crystal's polarisation, and no shift is given.", "r²SCAN+rVV10": 2.063, "r²SCAN": 1.835, "PBEsol": 1.679, "LDA": 1.897, "one-shot HSE06": 1.694, "HSE06": 1.69}, {"member": "3 layers", "note": "A film that we count as having left this phase is 0.71 J/m² lower in r²SCAN+rVV10. Any faces with which it leaves its phase are passed over, so its faces needn't be those that it has at other thicknesses. Its cut leaves two unlike faces.", "r²SCAN+rVV10": 2.474, "r²SCAN": 2.224, "PBEsol": 2.078, "LDA": 2.33, "one-shot HSE06": 2.086, "HSE06": 2.081}, {"member": "4 layers", "note": "A film that we count as having left this phase is 0.34 J/m² lower in r²SCAN+rVV10. Any faces with which it leaves its phase are passed over, so its faces needn't be those that it has at other thicknesses.", "r²SCAN+rVV10": 2.182, "r²SCAN": 1.944, "PBEsol": 1.788, "LDA": 2.007, "one-shot HSE06": 1.814, "HSE06": 1.81}, {"member": "5 layers", "note": "A film that we count as having left this phase is 0.43 J/m² lower in r²SCAN+rVV10. It narrowly fails our marks itself, but is counted as keeping its phase, since it has a thicker film's faces. Any faces with which it leaves its phase are passed over, so its faces needn't be those that it has at other thicknesses. Its cut leaves two unlike faces.", "r²SCAN+rVV10": 2.244, "r²SCAN": 1.977, "PBEsol": 1.868, "LDA": 2.152, "one-shot HSE06": 1.843, "HSE06": 1.839}, {"member": "6 layers", "note": "A film that we count as having left this phase is 0.40 J/m² lower in r²SCAN+rVV10. Any faces with which it leaves its phase are passed over, so its faces needn't be those that it has at other thicknesses.", "r²SCAN+rVV10": 2.201, "r²SCAN": 1.961, "PBEsol": 1.805, "LDA": 2.024, "one-shot HSE06": 1.833, "HSE06": 1.829}, {"member": "7 layers", "note": "Its cut leaves two unlike faces.", "r²SCAN+rVV10": 2.241, "r²SCAN": 1.973, "PBEsol": 1.864, "LDA": 2.148, "one-shot HSE06": 1.841, "HSE06": 1.838, "PBEsol in Quantum ESPRESSO": 1.88}, {"member": "8 layers", "note": "A film that we count as having left this phase is 0.12 J/m² lower in r²SCAN+rVV10. Any faces with which it leaves its phase are passed over, so its faces needn't be those that it has at other thicknesses.", "r²SCAN+rVV10": 2.202, "r²SCAN": 1.962, "PBEsol": 1.805, "LDA": 2.023, "one-shot HSE06": 1.833, "HSE06": 1.829}, {"member": "12 layers", "note": "A film that we count as having left this phase is 0.14 J/m² lower in r²SCAN+rVV10. Any faces with which it leaves its phase are passed over, so its faces needn't be those that it has at other thicknesses.", "r²SCAN+rVV10": 2.202, "r²SCAN": 1.962, "PBEsol": 1.804, "LDA": 2.02, "one-shot HSE06": 1.832}], "agreement": {"margin": 0.02, "all methods": {"on_each_member's_sign": {"agree": 8, "disagree": 0}, "on_each_pair's_order": {"agree": 15, "disagree": 0, "too_close_to_tell": 13}}, "r²SCAN against r²SCAN+rVV10": {"on_each_member's_sign": {"agree": 8, "disagree": 0}, "on_each_pair's_order": {"agree": 15, "disagree": 0, "too_close_to_tell": 13}, "mean_difference": -0.246, "mean_absolute_difference_as_percent_of_the_mean_size": 11.1, "mean_absolute_difference_in_changes_between_members_as_percent_of_their_mean_size": 13.8}, "PBEsol against r²SCAN+rVV10": {"on_each_member's_sign": {"agree": 8, "disagree": 0}, "on_each_pair's_order": {"agree": 21, "disagree": 0, "too_close_to_tell": 7}, "mean_difference": -0.39, "mean_absolute_difference_as_percent_of_the_mean_size": 17.5, "mean_absolute_difference_in_changes_between_members_as_percent_of_their_mean_size": 8.8}, "LDA against r²SCAN+rVV10": {"on_each_member's_sign": {"agree": 8, "disagree": 0}, "on_each_pair's_order": {"agree": 21, "disagree": 0, "too_close_to_tell": 7}, "mean_difference": -0.151, "mean_absolute_difference_as_percent_of_the_mean_size": 6.8, "mean_absolute_difference_in_changes_between_members_as_percent_of_their_mean_size": 35.3}, "one-shot HSE06 against r²SCAN+rVV10": {"on_each_member's_sign": {"agree": 8, "disagree": 0}, "on_each_pair's_order": {"agree": 15, "disagree": 0, "too_close_to_tell": 13}, "mean_difference": -0.379, "mean_absolute_difference_as_percent_of_the_mean_size": 17.0, "mean_absolute_difference_in_changes_between_members_as_percent_of_their_mean_size": 13.6}, "HSE06 against r²SCAN+rVV10": {"on_each_member's_sign": {"agree": 7, "disagree": 0}, "on_each_pair's_order": {"agree": 13, "disagree": 0, "too_close_to_tell": 8}, "mean_difference": -0.384, "mean_absolute_difference_as_percent_of_the_mean_size": 17.2, "mean_absolute_difference_in_changes_between_members_as_percent_of_their_mean_size": 13.0}}}, {"quantity": "the film's energy over the compound's usual crystal, in meV per cation", "methods_and_checks": ["Single points, in VASP unless another code is named, on r²SCAN+rVV10 structures that the learned potential PET-MAD searched, at 0 K with static nuclei. One-shot HSE06 is HSE06's energy and levels on r²SCAN+rVV10's orbitals, without self-consistency. r²SCAN+rVV10's bare surface energies, as means over Wulff shapes, against 17 measured on oxides, nearly all by calorimetry on powders: 28% off on average (our mark is 25%), and 7 are too large in size; the changes between them are 79% off (mark 50%), and 37 of 49 go the right way. This missed our marks. The measurements disagree too: monoclinic ZrO2 has 3.45 J/m² by its heat of solution (Radha et al., 2009), and 1.93 by that of adsorbing water (Drazin and Castro, 2015). r²SCAN+rVV10's shifts of the outer atoms, against 18 from diffraction on TiO2, Al2O3, MgO and ZnO: 64% off on average (our mark is 40%), and 12 are too large in size; 16 of 18 have the right sign. This missed our marks. A search with twice the effort, from another seed, found a lower form, by over 0.02 J/m², in 0 of 40 bare films that keep their phase. The largest gain was 0.00 J/m², or 0% of their mean surface energy. The records give the forms so found, but a film with no such start may have missed as much."], "members": [{"member": "2 layers", "note": "A film that we count as having left this phase is 0.45 J/m² lower in r²SCAN+rVV10. Any faces with which it leaves its phase are passed over, so its faces needn't be those that it has at other thicknesses. It's so thin that its middle lacks one of the crystal's sorts of anion, so our marks don't show whether it keeps the crystal's polarisation, and no shift is given.", "r²SCAN+rVV10": 1748.6, "r²SCAN": 1576.1, "PBEsol": 1447.0, "LDA": 1615.6, "one-shot HSE06": 1470.5, "HSE06": 1467.2}, {"member": "3 layers", "note": "A film that we count as having left this phase is 0.71 J/m² lower in r²SCAN+rVV10. Any faces with which it leaves its phase are passed over, so its faces needn't be those that it has at other thicknesses. Its cut leaves two unlike faces.", "r²SCAN+rVV10": 1406.1, "r²SCAN": 1283.6, "PBEsol": 1203.8, "LDA": 1331.0, "one-shot HSE06": 1219.0, "HSE06": 1216.6}, {"member": "4 layers", "note": "A film that we count as having left this phase is 0.34 J/m² lower in r²SCAN+rVV10. Any faces with which it leaves its phase are passed over, so its faces needn't be those that it has at other thicknesses.", "r²SCAN+rVV10": 943.2, "r²SCAN": 860.4, "PBEsol": 796.3, "LDA": 875.0, "one-shot HSE06": 818.1, "HSE06": 816.7}, {"member": "5 layers", "note": "A film that we count as having left this phase is 0.43 J/m² lower in r²SCAN+rVV10. It narrowly fails our marks itself, but is counted as keeping its phase, since it has a thicker film's faces. Any faces with which it leaves its phase are passed over, so its faces needn't be those that it has at other thicknesses. Its cut leaves two unlike faces.", "r²SCAN+rVV10": 782.7, "r²SCAN": 710.2, "PBEsol": 674.6, "LDA": 756.7, "one-shot HSE06": 677.1, "HSE06": 676.4}, {"member": "6 layers", "note": "A film that we count as having left this phase is 0.40 J/m² lower in r²SCAN+rVV10. Any faces with which it leaves its phase are passed over, so its faces needn't be those that it has at other thicknesses.", "r²SCAN+rVV10": 647.0, "r²SCAN": 596.6, "PBEsol": 553.9, "LDA": 602.7, "one-shot HSE06": 572.6, "HSE06": 571.8}, {"member": "7 layers", "note": "Its cut leaves two unlike faces.", "r²SCAN+rVV10": 569.4, "r²SCAN": 522.0, "PBEsol": 496.7, "LDA": 552.0, "one-shot HSE06": 502.1, "HSE06": 501.8}, {"member": "8 layers", "note": "A film that we count as having left this phase is 0.12 J/m² lower in r²SCAN+rVV10. Any faces with which it leaves its phase are passed over, so its faces needn't be those that it has at other thicknesses.", "r²SCAN+rVV10": 495.0, "r²SCAN": 461.2, "PBEsol": 429.3, "LDA": 462.6, "one-shot HSE06": 446.0, "HSE06": 445.4}, {"member": "12 layers", "note": "A film that we count as having left this phase is 0.14 J/m² lower in r²SCAN+rVV10. Any faces with which it leaves its phase are passed over, so its faces needn't be those that it has at other thicknesses.", "r²SCAN+rVV10": 342.9, "r²SCAN": 325.7, "PBEsol": 304.4, "LDA": 322.4, "one-shot HSE06": 319.3}], "agreement": {"margin": 3.0, "all methods": {"on_each_member's_sign": {"agree": 8, "disagree": 0}, "on_each_pair's_order": {"agree": 28, "disagree": 0}}, "r²SCAN against r²SCAN+rVV10": {"on_each_member's_sign": {"agree": 8, "disagree": 0}, "on_each_pair's_order": {"agree": 28, "disagree": 0}, "mean_difference": -74.9, "mean_absolute_difference_as_percent_of_the_mean_size": 8.6, "mean_absolute_difference_in_changes_between_members_as_percent_of_their_mean_size": 10.6}, "PBEsol against r²SCAN+rVV10": {"on_each_member's_sign": {"agree": 8, "disagree": 0}, "on_each_pair's_order": {"agree": 28, "disagree": 0}, "mean_difference": -129.0, "mean_absolute_difference_as_percent_of_the_mean_size": 14.8, "mean_absolute_difference_in_changes_between_members_as_percent_of_their_mean_size": 17.6}, "LDA against r²SCAN+rVV10": {"on_each_member's_sign": {"agree": 8, "disagree": 0}, "on_each_pair's_order": {"agree": 28, "disagree": 0}, "mean_difference": -52.1, "mean_absolute_difference_as_percent_of_the_mean_size": 6.0, "mean_absolute_difference_in_changes_between_members_as_percent_of_their_mean_size": 7.8}, "one-shot HSE06 against r²SCAN+rVV10": {"on_each_member's_sign": {"agree": 8, "disagree": 0}, "on_each_pair's_order": {"agree": 28, "disagree": 0}, "mean_difference": -114.0, "mean_absolute_difference_as_percent_of_the_mean_size": 13.1, "mean_absolute_difference_in_changes_between_members_as_percent_of_their_mean_size": 17.1}, "HSE06 against r²SCAN+rVV10": {"on_each_member's_sign": {"agree": 7, "disagree": 0}, "on_each_pair's_order": {"agree": 21, "disagree": 0}, "mean_difference": -128.0, "mean_absolute_difference_as_percent_of_the_mean_size": 13.6, "mean_absolute_difference_in_changes_between_members_as_percent_of_their_mean_size": 17.3}}}, {"quantity": "the film's gap, in eV", "methods_and_checks": ["Single points, in VASP unless another code is named, on r²SCAN+rVV10 structures that the learned potential PET-MAD searched, at 0 K with static nuclei. One-shot HSE06 is HSE06's energy and levels on r²SCAN+rVV10's orbitals, without self-consistency. The crystals' ionisation energies in HSE06, one-shot or self-consistent, against 9 from photoemission on oxides and GaN: 7% off on average (our mark is 10%), and 3 are too large in size; the changes between them are 71% off (mark 50%), and 24 of 27 go the right way. This missed our marks. A search with twice the effort, from another seed, found a lower form, by over 0.02 J/m², in 0 of 40 bare films that keep their phase. The largest gain was 0.00 J/m², or 0% of their mean surface energy. The records give the forms so found, but a film with no such start may have missed as much. One-shot gaps are wider than self-consistent ones by 10% in TiO2, 32% in CeO2, and within 5% of them in our other compounds that had both."], "members": [{"member": "2 layers", "note": "A film that we count as having left this phase is 0.45 J/m² lower in r²SCAN+rVV10. Any faces with which it leaves its phase are passed over, so its faces needn't be those that it has at other thicknesses. It's so thin that its middle lacks one of the crystal's sorts of anion, so our marks don't show whether it keeps the crystal's polarisation, and no shift is given.", "r²SCAN+rVV10": 3.94, "one-shot HSE06": 5.06, "HSE06": 4.97}, {"member": "3 layers", "note": "A film that we count as having left this phase is 0.71 J/m² lower in r²SCAN+rVV10. Any faces with which it leaves its phase are passed over, so its faces needn't be those that it has at other thicknesses. Its cut leaves two unlike faces.", "r²SCAN+rVV10": 3.91, "one-shot HSE06": 5.09, "HSE06": 4.97}, {"member": "4 layers", "note": "A film that we count as having left this phase is 0.34 J/m² lower in r²SCAN+rVV10. Any faces with which it leaves its phase are passed over, so its faces needn't be those that it has at other thicknesses.", "r²SCAN+rVV10": 4.18, "one-shot HSE06": 5.34, "HSE06": 5.24}, {"member": "5 layers", "note": "A film that we count as having left this phase is 0.43 J/m² lower in r²SCAN+rVV10. It narrowly fails our marks itself, but is counted as keeping its phase, since it has a thicker film's faces. Any faces with which it leaves its phase are passed over, so its faces needn't be those that it has at other thicknesses. Its cut leaves two unlike faces.", "r²SCAN+rVV10": 3.96, "one-shot HSE06": 5.18, "HSE06": 5.05}, {"member": "6 layers", "note": "A film that we count as having left this phase is 0.40 J/m² lower in r²SCAN+rVV10. Any faces with which it leaves its phase are passed over, so its faces needn't be those that it has at other thicknesses.", "r²SCAN+rVV10": 4.19, "one-shot HSE06": 5.36, "HSE06": 5.25}, {"member": "7 layers", "note": "Its cut leaves two unlike faces.", "r²SCAN+rVV10": 3.96, "one-shot HSE06": 5.19, "HSE06": 5.06}, {"member": "8 layers", "note": "A film that we count as having left this phase is 0.12 J/m² lower in r²SCAN+rVV10. Any faces with which it leaves its phase are passed over, so its faces needn't be those that it has at other thicknesses.", "r²SCAN+rVV10": 4.19, "one-shot HSE06": 5.35, "HSE06": 5.25}, {"member": "12 layers", "note": "A film that we count as having left this phase is 0.14 J/m² lower in r²SCAN+rVV10. Any faces with which it leaves its phase are passed over, so its faces needn't be those that it has at other thicknesses.", "r²SCAN+rVV10": 4.19, "one-shot HSE06": 5.35}], "agreement": {"margin": 0.05, "all methods": {"on_each_member's_sign": {"agree": 8, "disagree": 0}, "on_each_pair's_order": {"agree": 16, "disagree": 0, "too_close_to_tell": 12}}, "one-shot HSE06 against r²SCAN+rVV10": {"on_each_member's_sign": {"agree": 8, "disagree": 0}, "on_each_pair's_order": {"agree": 16, "disagree": 0, "too_close_to_tell": 12}, "mean_difference": 1.17, "mean_absolute_difference_as_percent_of_the_mean_size": 28.9, "mean_absolute_difference_in_changes_between_members_as_percent_of_their_mean_size": 27.7}, "HSE06 against r²SCAN+rVV10": {"on_each_member's_sign": {"agree": 7, "disagree": 0}, "on_each_pair's_order": {"agree": 12, "disagree": 0, "too_close_to_tell": 9}, "mean_difference": 1.07, "mean_absolute_difference_as_percent_of_the_mean_size": 26.3, "mean_absolute_difference_in_changes_between_members_as_percent_of_their_mean_size": 17.3}}}, {"quantity": "the crystal's ionisation energy through the film's faces, as their mean, in eV", "methods_and_checks": ["Single points, in VASP unless another code is named, on r²SCAN+rVV10 structures that the learned potential PET-MAD searched, at 0 K with static nuclei. One-shot HSE06 is HSE06's energy and levels on r²SCAN+rVV10's orbitals, without self-consistency. The crystals' ionisation energies in HSE06, one-shot or self-consistent, against 9 from photoemission on oxides and GaN: 7% off on average (our mark is 10%), and 3 are too large in size; the changes between them are 71% off (mark 50%), and 24 of 27 go the right way. This missed our marks. A search with twice the effort, from another seed, found a lower form, by over 0.02 J/m², in 0 of 40 bare films that keep their phase. The largest gain was 0.00 J/m², or 0% of their mean surface energy. The records give the forms so found, but a film with no such start may have missed as much. One-shot gaps are wider than self-consistent ones by 10% in TiO2, 32% in CeO2, and within 5% of them in our other compounds that had both."], "members": [{"member": "2 layers", "note": "A film that we count as having left this phase is 0.45 J/m² lower in r²SCAN+rVV10. Any faces with which it leaves its phase are passed over, so its faces needn't be those that it has at other thicknesses. It's so thin that its middle lacks one of the crystal's sorts of anion, so our marks don't show whether it keeps the crystal's polarisation, and no shift is given.", "r²SCAN+rVV10": 7.36, "one-shot HSE06": 8.12, "HSE06": 8.12}, {"member": "3 layers", "note": "A film that we count as having left this phase is 0.71 J/m² lower in r²SCAN+rVV10. Any faces with which it leaves its phase are passed over, so its faces needn't be those that it has at other thicknesses. Its cut leaves two unlike faces.", "r²SCAN+rVV10": 7.71, "one-shot HSE06": 8.47, "HSE06": 8.48}, {"member": "4 layers", "note": "A film that we count as having left this phase is 0.34 J/m² lower in r²SCAN+rVV10. Any faces with which it leaves its phase are passed over, so its faces needn't be those that it has at other thicknesses.", "r²SCAN+rVV10": 7.71, "one-shot HSE06": 8.46, "HSE06": 8.47}, {"member": "5 layers", "note": "A film that we count as having left this phase is 0.43 J/m² lower in r²SCAN+rVV10. It narrowly fails our marks itself, but is counted as keeping its phase, since it has a thicker film's faces. Any faces with which it leaves its phase are passed over, so its faces needn't be those that it has at other thicknesses. Its cut leaves two unlike faces.", "r²SCAN+rVV10": 7.7, "one-shot HSE06": 8.46, "HSE06": 8.46}, {"member": "6 layers", "note": "A film that we count as having left this phase is 0.40 J/m² lower in r²SCAN+rVV10. Any faces with which it leaves its phase are passed over, so its faces needn't be those that it has at other thicknesses.", "r²SCAN+rVV10": 7.72, "one-shot HSE06": 8.48, "HSE06": 8.47}, {"member": "7 layers", "note": "Its cut leaves two unlike faces.", "r²SCAN+rVV10": 7.72, "one-shot HSE06": 8.48, "HSE06": 8.47}, {"member": "8 layers", "note": "A film that we count as having left this phase is 0.12 J/m² lower in r²SCAN+rVV10. Any faces with which it leaves its phase are passed over, so its faces needn't be those that it has at other thicknesses.", "r²SCAN+rVV10": 7.68, "one-shot HSE06": 8.43, "HSE06": 8.43}, {"member": "12 layers", "note": "A film that we count as having left this phase is 0.14 J/m² lower in r²SCAN+rVV10. Any faces with which it leaves its phase are passed over, so its faces needn't be those that it has at other thicknesses.", "r²SCAN+rVV10": 7.63, "one-shot HSE06": 8.38}], "agreement": {"margin": 0.05, "all methods": {"on_each_member's_sign": {"agree": 8, "disagree": 0}, "on_each_pair's_order": {"agree": 12, "disagree": 0, "too_close_to_tell": 16}}, "one-shot HSE06 against r²SCAN+rVV10": {"on_each_member's_sign": {"agree": 8, "disagree": 0}, "on_each_pair's_order": {"agree": 12, "disagree": 0, "too_close_to_tell": 16}, "mean_difference": 0.756, "mean_absolute_difference_as_percent_of_the_mean_size": 9.9, "mean_absolute_difference_in_changes_between_members_as_percent_of_their_mean_size": 4.9}, "HSE06 against r²SCAN+rVV10": {"on_each_member's_sign": {"agree": 7, "disagree": 0}, "on_each_pair's_order": {"agree": 6, "disagree": 0, "too_close_to_tell": 15}, "mean_difference": 0.757, "mean_absolute_difference_as_percent_of_the_mean_size": 9.9, "mean_absolute_difference_in_changes_between_members_as_percent_of_their_mean_size": 7.7}}}, {"quantity": "the mean surface stress, in N/m", "methods_and_checks": ["Single points, in VASP unless another code is named, on r²SCAN+rVV10 structures that the learned potential PET-MAD searched, at 0 K with static nuclei. One-shot HSE06 is HSE06's energy and levels on r²SCAN+rVV10's orbitals, without self-consistency. It hasn't been checked against measurements. A search with twice the effort, from another seed, found a lower form, by over 0.02 J/m², in 0 of 40 bare films that keep their phase. The largest gain was 0.00 J/m², or 0% of their mean surface energy. The records give the forms so found, but a film with no such start may have missed as much."], "members": [{"member": "2 layers", "note": "A film that we count as having left this phase is 0.45 J/m² lower in r²SCAN+rVV10. Any faces with which it leaves its phase are passed over, so its faces needn't be those that it has at other thicknesses. It's so thin that its middle lacks one of the crystal's sorts of anion, so our marks don't show whether it keeps the crystal's polarisation, and no shift is given.", "r²SCAN+rVV10": -1.7}, {"member": "3 layers", "note": "A film that we count as having left this phase is 0.71 J/m² lower in r²SCAN+rVV10. Any faces with which it leaves its phase are passed over, so its faces needn't be those that it has at other thicknesses. Its cut leaves two unlike faces.", "r²SCAN+rVV10": -0.78}, {"member": "4 layers", "note": "A film that we count as having left this phase is 0.34 J/m² lower in r²SCAN+rVV10. Any faces with which it leaves its phase are passed over, so its faces needn't be those that it has at other thicknesses.", "r²SCAN+rVV10": -0.74}, {"member": "5 layers", "note": "A film that we count as having left this phase is 0.43 J/m² lower in r²SCAN+rVV10. It narrowly fails our marks itself, but is counted as keeping its phase, since it has a thicker film's faces. Any faces with which it leaves its phase are passed over, so its faces needn't be those that it has at other thicknesses. Its cut leaves two unlike faces.", "r²SCAN+rVV10": 2.06}, {"member": "6 layers", "note": "A film that we count as having left this phase is 0.40 J/m² lower in r²SCAN+rVV10. Any faces with which it leaves its phase are passed over, so its faces needn't be those that it has at other thicknesses.", "r²SCAN+rVV10": -0.54}, {"member": "7 layers", "note": "Its cut leaves two unlike faces.", "r²SCAN+rVV10": 2.13}, {"member": "8 layers", "note": "A film that we count as having left this phase is 0.12 J/m² lower in r²SCAN+rVV10. Any faces with which it leaves its phase are passed over, so its faces needn't be those that it has at other thicknesses.", "r²SCAN+rVV10": -0.56}, {"member": "12 layers", "note": "A film that we count as having left this phase is 0.14 J/m² lower in r²SCAN+rVV10. Any faces with which it leaves its phase are passed over, so its faces needn't be those that it has at other thicknesses.", "r²SCAN+rVV10": -0.61}]}, {"quantity": "the polar shift in the film's middle, as a percentage of the crystal's", "methods_and_checks": ["Single points, in VASP unless another code is named, on r²SCAN+rVV10 structures that the learned potential PET-MAD searched, at 0 K with static nuclei. One-shot HSE06 is HSE06's energy and levels on r²SCAN+rVV10's orbitals, without self-consistency. It hasn't been checked against measurements. A search with twice the effort, from another seed, found a lower form, by over 0.02 J/m², in 0 of 40 bare films that keep their phase. The largest gain was 0.00 J/m², or 0% of their mean surface energy. The records give the forms so found, but a film with no such start may have missed as much."], "members": [{"member": "2 layers", "note": "A film that we count as having left this phase is 0.45 J/m² lower in r²SCAN+rVV10. Any faces with which it leaves its phase are passed over, so its faces needn't be those that it has at other thicknesses. It's so thin that its middle lacks one of the crystal's sorts of anion, so our marks don't show whether it keeps the crystal's polarisation, and no shift is given."}, {"member": "3 layers", "note": "A film that we count as having left this phase is 0.71 J/m² lower in r²SCAN+rVV10. Any faces with which it leaves its phase are passed over, so its faces needn't be those that it has at other thicknesses. Its cut leaves two unlike faces.", "r²SCAN+rVV10": 101.0}, {"member": "4 layers", "note": "A film that we count as having left this phase is 0.34 J/m² lower in r²SCAN+rVV10. Any faces with which it leaves its phase are passed over, so its faces needn't be those that it has at other thicknesses.", "r²SCAN+rVV10": 110.0}, {"member": "5 layers", "note": "A film that we count as having left this phase is 0.43 J/m² lower in r²SCAN+rVV10. It narrowly fails our marks itself, but is counted as keeping its phase, since it has a thicker film's faces. Any faces with which it leaves its phase are passed over, so its faces needn't be those that it has at other thicknesses. Its cut leaves two unlike faces.", "r²SCAN+rVV10": 76.0}, {"member": "6 layers", "note": "A film that we count as having left this phase is 0.40 J/m² lower in r²SCAN+rVV10. Any faces with which it leaves its phase are passed over, so its faces needn't be those that it has at other thicknesses.", "r²SCAN+rVV10": 104.0}, {"member": "7 layers", "note": "Its cut leaves two unlike faces.", "r²SCAN+rVV10": 92.0}, {"member": "8 layers", "note": "A film that we count as having left this phase is 0.12 J/m² lower in r²SCAN+rVV10. Any faces with which it leaves its phase are passed over, so its faces needn't be those that it has at other thicknesses.", "r²SCAN+rVV10": 102.0}, {"member": "12 layers", "note": "A film that we count as having left this phase is 0.14 J/m² lower in r²SCAN+rVV10. Any faces with which it leaves its phase are passed over, so its faces needn't be those that it has at other thicknesses.", "r²SCAN+rVV10": 100.0}]}]}